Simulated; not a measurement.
{"formula": "Sc5Zn2Te", "space_group": "I4/mcm", "property": "Bader charges", "method": {"name": "r²SCAN, with Bader's analysis of the density", "program": "our DFT code", "known_error": "In our tests on over 100 crystals, our DFT code's and VASP's mean charges of an element differed by 0.01 e in the median, and by about 0.3 e at most, in perchlorates, where our DFT code's match a calculation with all the electrons."}, "notes": ["Sites are numbered by element in the order of the structure's list, and are given only where an element's atoms differ by 0.05 e or more.", "A Bader charge is not an oxidation state: in a salt it's usually smaller, and in an alloy it also counts how the atoms share the space.", "Our own script averages the atoms' charges, and gives any maximum of the density on a bond between two like atoms of a non-metal or metalloid to those atoms.", "Electrons between the atoms, as in an electride, count as an atom's unless the density has a maximum there.", "The values leave out spin–orbit coupling."], "caution": "The crystal's structure or ground state is in some doubt; see the notes after the results.", "values": {"mean_charges_e": {"Sc": 1.25, "Zn": -2.04, "Te": -1.87}, "charges_of_unlike_sites_e": {"Sc1": 1.37, "Sc2": 1.23}, "mean_basin_volumes_Å3": {"Sc": 14.3, "Zn": 28.8, "Te": 37.9}, "electrons_outside_the_atoms_per_formula_unit": 0.31}, "structure": {"cell": {"a": 7.576, "c": 11.838}, "sites": [["Sc", "4c", 0, 0, 0], ["Sc", "16l", 0.1542, 0.6542, 0.1431], ["Zn", "8h", 0.3608, 0.8608, 0], ["Te", "4a", 0, 0, 0.25]], "relaxed_in": "r²SCAN", "starting_structure": "a calculated one from the Alexandria database"}, "ground_state": {"method": "r²SCAN", "program": "our DFT code", "energy_above_hull_meV_per_atom": 23, "magnetic_order": "ferromagnetic"}, "notes_on_the_results": {"notes": ["The density has maxima away from the nuclei, whose 0.31 electrons per formula unit belong to no atom.", "The remaining notes are on the crystal's structure and ground state.", "DFT often gives a metal weak moments that the real one lacks, so this one's may not be real."]}, "run_times": {"this_property": ["Our DFT code, r²SCAN single point with Bader charges (16 atoms, 300 k-points, spin-polarised): 43 s on 16 vCPUs (AMD EPYC)."]}}